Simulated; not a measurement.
{"formula": "Ta6Mo5Zn", "space_group": "Immm", "property": "orbital make-up of the electronic states", "method": {"name": "r²SCAN, with Löwdin's projections of the states", "program": "our DFT code", "known_error": "In our tests on 61 crystals, our DFT code and VASP agreed within 0.05 eV on a centre and 1 point on a share nine times in ten, but another choice of orbitals often changes a share by 10 to 60% of itself, and typically moves a centre by 0.1 eV, or by 0.3 for an early metal's d and 0.7 for a metal's p."}, "notes": ["Our DFT code projects the states on free atoms' orbitals, made orthogonal by Löwdin's method, and our own script averages over energy, so counts and shares are approximate.", "A shell's centre is the mean energy of the middle 80% of its filled states, over all its element's atoms, and its marks are the means around their 10% and 90% points. Its count includes its share of the bonds, so a formally empty shell has one too.", "In our tests against measurement (in arXiv:1505.05245 and arXiv:2007.11150), r²SCAN put the d states of Zn and Cd 1.6 to 3.2 eV too high.", "Energies are from the Fermi level, and states are counted down to −17 eV. A shell may have gaps between its marks, so its centre is a mean and needn't be a level. Weight in a distant band can pull a mark far out, and the centre too.", "Densities of states are of both spins, and are converged to about 5%, except beside narrow peaks and in dips. Those at the Fermi level are averaged over about 0.1 eV, so beside a steep edge they take in its tail.", "The rest of the states lies in shells that aren't named, such as most elements' outer s, or in no orbital, as between the atoms. Most metals' empty p shells aren't projected on, so their neighbours' counts and shares take in part of that weight.", "These states are calculated without spin–orbit coupling, which would split Ta 5d."], "values": {"filled_shells": {"Ta 5d": {"electrons_per_atom": 3.9, "centre_eV": -2.18, "lower_mark_eV": -4.2, "upper_mark_eV": -0.6}, "Mo 4d": {"electrons_per_atom": 5.4, "centre_eV": -2.09, "lower_mark_eV": -4.1, "upper_mark_eV": -0.6}, "Zn 3d": {"electrons_per_atom": 9.9, "centre_eV": -7.27, "lower_mark_eV": -7.3, "upper_mark_eV": -7.2}}, "states_at_the_fermi_level_per_eV_per_atom": 0.63, "mean_states_per_eV_per_atom_in_ranges_from_the_fermi_level": {"−1.5 to 0 eV": 1.09, "−0.3 to 0 eV": 0.7, "0 to 0.3 eV": 0.55, "0 to 1.5 eV": 0.43}, "shares_at_the_fermi_level_percent": {"Ta 5d": 43, "Mo 4d": 38, "the rest": 19}, "states_at_the_fermi_level_per_eV_per_atom_of_its_element": {"Ta 5d": 0.55, "Mo 4d": 0.57, "Zn 3d": 0.036}}, "structure": {"cell": {"a": 4.516, "b": 6.444, "c": 13.664}, "sites": [["Ta", "4g", 0, 0.2416, 0], ["Ta", "8l", 0, 0.2527, 0.3319], ["Mo", "2b", 0, 0.5, 0.5], ["Mo", "4i", 0, 0, 0.1676], ["Mo", "4j", 0.5, 0, 0.3391], ["Zn", "2c", 0.5, 0.5, 0]], "relaxed_in": "r²SCAN", "starting_structure": "a calculated one from the Alexandria database"}, "ground_state": {"method": "r²SCAN", "program": "our DFT code", "energy_above_hull_meV_per_atom": 44, "magnetic_order": "none"}, "notes_on_the_results": {"notes": ["Within 1.5 eV of the Fermi level the density of states, per eV and atom and averaged over about 0.1 eV, is highest (1.37) at −0.95 eV. It stays above half of that from −2.48 to −0.08 eV, which reaches beyond those 1.5 eV. Within 1.5 eV of the Fermi level it is lowest (0.34) at +1.25 eV."]}, "run_times": {"this_property": ["Our DFT code, r²SCAN single point with density of states (12 atoms, 8×8×8 k-mesh, 15×15×15 k-mesh for the density of states): 69 s on 16 vCPUs (AMD EPYC)."]}}